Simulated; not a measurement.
{"formula": "Mg3Rh2Ag2", "space_group": "Cmmm", "property": "electric field gradients and quadrupole couplings", "method": {"name": "r²SCAN", "program": "dft", "known_error": "In our tests on 74 crystals, 83 quadrupole couplings of various elements lay typically 10% from the measured ones, and within 25% four times in five, though small ones can be far off."}, "notes": ["The gradients are for atoms at rest. Vzz is the tensor's principal value of largest size. A coupling is the size of eQVzz/h, for the isotope's tabulated quadrupole moment Q (Stone, IAEA, INDC(NDS)-0833, 2021). A site's number counts its element's sites in the structure's order."], "caution": "Some of these results are doubtful; see the notes after them.", "structure": {"cell": {"a": 3.143, "b": 23.448, "c": 3.128}, "sites": [["Mg", "2a", 0, 0, 0], ["Mg", "4i", 0, 0.1264, 0], ["Rh", "4j", 0, 0.4341, 0.5], ["Ag", "4j", 0, 0.2989, 0.5]], "relaxed_in": "r²SCAN", "starting_structure": "a calculated one from the Alexandria database"}, "values": {"sites": {"Mg1": {"Vzz_1e21_V_per_m2": -0.12, "asymmetry": 0.02, "Vzz_axis": "along b (towards a neighbouring Mg)", "isotope": "25Mg", "quadrupole_coupling_size_MHz": 0.59, "highest_NQR_line_MHz": 0.177}, "Mg2": {"Vzz_1e21_V_per_m2": 0.87, "asymmetry": 0.04, "Vzz_axis": "along b", "isotope": "25Mg", "quadrupole_coupling_size_MHz": 4.2, "highest_NQR_line_MHz": 1.26}, "Rh": {"Vzz_1e21_V_per_m2": 2.1, "asymmetry": 0.33}, "Ag": {"Vzz_1e21_V_per_m2": -6.17, "asymmetry": 0.76}}}, "ground_state": {"method": "r²SCAN", "program": "dft", "energy_above_hull_meV_per_atom": 63, "magnetic_order": "none"}, "notes_on_the_results": {"notes": ["At Mg1, a coarser mesh of k-points changes the gradient by 11%.", "At Rh and Ag, a coarser mesh of k-points may change the gradient by up to a quarter, or by 0.04 × 10²¹ V/m² where it is small."]}, "run_times": {"this_property": ["r²SCAN single point with electric field gradients, 2 runs (7 atoms): 12 s (1,600 k-points) and 22 s (3,780 k-points) on 16 vCPUs (AMD EPYC)."]}}